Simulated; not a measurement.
{"formula": "RuSb2", "space_group": "Pnnm", "property": "sound speeds, the Debye temperature, and rough estimates of the thermal conductivity", "method": {"name": "Christoffel's equation for sound, starting from the crystal as relaxed in revPBE+D3", "program": "dft", "run_in": "revPBE+D3", "by_quantity": ["Debye temperature, longitudinal speed of sound, transverse speed of sound: revPBE+D3, from the elastic constants"], "in_general": "The elastic constants, from strained cells in the ground state's own method, give the speeds and the Debye temperature. Cahill's model gives the conductivity of a glass, and Slack's formula a rough one for the crystal, with no scattering calculated and the anharmonicity guessed from Poisson's ratio. In our test on 51 measured crystals, with r²SCAN's elastic constants, Slack's was typically off by a factor of 2.6, either way. The ground state's own program gives the stresses. Our own scripts fit the elastic constants to them, and apply the published formulas."}, "values": {"longitudinal_sound_speed_of_a_polycrystal_in_km/s": 5.2, "shear_sound_speed_of_a_polycrystal_in_km/s": 3.06, "Debye_mean_of_the_sound_speeds_in_km/s": 3.35, "highest_sound_speed_in_any_direction_in_km/s": 5.95, "lowest_sound_speed_in_any_direction_in_km/s": 2.22, "acoustic_impedance_of_a_polycrystal_in_MRayl": 47.9, "Debye_temperature_from_the_elastic_constants_in_K": 363, "least_lattice_thermal_conductivity_at_300_K_by_Cahill's_model_in_W/(m_K)": 0.76, "lattice_thermal_conductivity_at_300_K_by_Slack's_formula_in_W/(m_K)": 24.0}, "structure": {"cell": {"a": 5.941, "b": 6.647, "c": 3.148}, "sites": [["Ru", "2a", 0, 0, 0], ["Sb", "4g", 0.18, 0.3576, 0]], "relaxed_in": "revPBE+D3", "starting_structure": "a measured one from the Crystallography Open Database"}, "notes_on_the_results": {"notes": ["Sound, from the elastic constants by the DFT code's revPBE+D3: in a polycrystal 5.20 km/s lengthwise and 3.06 in shear, from a bulk modulus of 134 GPa, a shear modulus of 86.2 GPa and a density of 9.21 g/cm³. Its acoustic impedance is 47.9 MRayl.", "The three waves' speeds in km/s are 5.27, 3.72 and 3.23 along a; 5.82, 3.72 and 2.22 along b; 4.98, 3.23 and 2.22 along c. Over all directions they range from 2.22 to 5.95.", "Debye temperature: 363 K, from a mean speed of 3.35 km/s, which is over the single crystal's directions and weights the slowest waves most.", "Cahill's model gives 0.76 W/(m K) at 300 K for the conductivity that its lattice would have as a glass, which is roughly the least that it could have.", "Slack's formula gives 24 W/(m K) at 300 K, for 6 atoms in the primitive cell and a Grüneisen parameter of 1.43, which is only guessed from Poisson's ratio, 0.24. No scattering of phonons was calculated."]}, "run_times": {"this_calculation": ["revPBE+D3 relaxation in a fixed cell for the elastic constants, 6 runs (6 atoms, 2,520 k-points): from 42 s to 1.9 min (both of those: 5 steps) on 16 vCPUs, summing to 7.0 min."]}}